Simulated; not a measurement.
{"formula": "RbSmP4O12", "space_group": "C2/c", "property": "relaxed structure and formation energy", "method": {"name": "r²SCAN", "program": "our DFT code", "known_error": "On compounds of trivalent lanthanides with 4f in the core in our tests, it missed measured volumes by 1.5% and five formation enthalpies by 0.1 eV per atom on average. Its competing phases and elements may have used any of our builds. Put on one zero, their energies agreed within 0.13 meV per atom in nine of ten, but about one magnetic run in fifty ended in another state."}, "notes": ["The hull is built from a list of measured and predicted phases of these elements, in the same method. Most of those were relaxed by a learned potential and then loosely by DFT, which in a few left the potential's cell as it was.", "A label such as P1 counts that element's sites, in the structure's order.", "The formation energy is relative to bcc Rb, rhombohedral Sm, black P (measured enthalpies usually start from red P or else from white P, which lies higher) and O₂ molecules.", "Our list of phases has no other structure of this formula, so none was compared.", "Sm is calculated as trivalent, with its 4f electrons held in the core, so their moment and levels are left out. Its PAW file is pslibrary's, regenerated with an added f projector that was set by agreement with VASP.", "Holding 4f in the core leaves false steps in formation energy from one lanthanide to the next. In our tests against measurement, and relative to La₂O₃, the sesquioxides in plain r²SCAN are bound too weakly by 0.4 eV for each Pr, 0.25 for Nd and 0.1 for Sm, and too strongly by up to 0.1 for Tb to Er and 0.2 for Tm. Gd's and Lu's, with 4f in the valence, are 0.15 and 0.2 too weak on that scale. The steps are smaller in alloys. The energy above the hull mostly cancels these steps. A frozen 4f shell overstates the lanthanides' contraction. In our r²SCAN tests against measured cells, insulators' volumes were typically 2% too large with Pr or Nd and 1 to 2% too small with Dy to Tm, against 0.5% too large with Y, La or Lu. Sm's empty 4f level may really lie below the conduction band, and narrow the gap.", "The gap in r²SCAN is usually too narrow, unless a real 4f level lies inside it."], "values": {"formation_energy_eV_per_atom": -2.662, "energy_above_hull_meV_per_atom": 0, "band_gap_eV": 6.26, "gap_is_direct": true, "least_direct_gap_eV": 6.26, "density_g_per_cm3": 3.7, "volume_Å3_per_atom": 13.76, "magnetic_order_without_4f_moments": "none", "dimensions_of_bonding": 3, "is_polar": false, "nearest_neighbours_Å": {"P–O": 1.48, "Sm–O": 2.4, "Rb–O": 2.88}, "neighbours": {"Rb": "10 O at 2.88 to 3.55 Å [4 more O at 3.71 to 3.75 Å]", "Sm": "8 O (4 at 2.40 and 4 at 2.44 Å) [SmO₈ triangular dodecahedron]", "P1 and P2": "4 O at 1.48 to 1.61 Å", "O1 and O5": "1 P at 1.49 Å, 1 Sm at 2.40 to 2.44 Å and 1 Rb at 3.01 to 3.32 Å", "O2": "2 P at 1.59 and 1.61 Å (134° apart)", "O3": "2 P at 1.60 and 1.61 Å (139° apart) and 1 Rb at 3.04 Å", "O4": "1 P at 1.49 Å, 1 Sm at 2.40 Å and 1 Rb at 2.88 Å", "O6": "1 P at 1.48 Å, 1 Sm at 2.44 Å and 1 Rb at 3.55 Å"}, "shortest_distances_of_other_pairs_Å": {"Rb–P": 3.43, "Rb–Sm": 3.93}, "lowest_mixture_of_other_formulas": [{"formula": "SmP3O9", "space_group": "C222_1", "share_of_atoms": 0.722, "formation_energy_eV_per_atom": -2.722, "structure_is_from": "the Materials Project"}, {"formula": "RbPO3", "space_group": "P2_1/c", "share_of_atoms": 0.278, "formation_energy_eV_per_atom": -2.446, "structure_is_from": "the Materials Project"}], "energy_above_that_mixture_meV_per_atom": -17}, "measured": ["Measured at an unlisted temperature: a = 7.868 Å, b = 12.735 Å, c = 10.589 Å and β = 111.25° (Izvestiya Akademii Nauk SSSR, Neorganicheskie Materialy 17, 1248, 1981; COD 1541078). The relaxed volume is 0.2% larger. In the measured cell, the relaxed fractional coordinates put every atom within 0.03 Å of its measured place.", "Measured: volume 13.73 Å³/atom (diffraction)."], "structure": {"cell": {"a": 7.867, "b": 12.746, "c": 10.599, "beta": 111.23}, "sites": [["Rb", "4e", 0, 0.1869, 0.25], ["Sm", "4e", 0, 0.8784, 0.25], ["P", "8f", 0.0391, 0.3337, 0.9909], ["P", "8f", 0.2181, 0.4766, 0.4407], ["O", "8f", 0.0608, 0.2517, 0.6087], ["O", "8f", 0.0668, 0.4322, 0.908], ["O", "8f", 0.1009, 0.3741, 0.4405], ["O", "8f", 0.1454, 0.0072, 0.4203], ["O", "8f", 0.2081, 0.3045, 0.1057], ["O", "8f", 0.2236, 0.0337, 0.6767]], "relaxed_in": "r²SCAN", "before_relaxation": {"source": "a measured one from the Crystallography Open Database", "space_group": "C2/c", "cell": {"a": 7.868, "b": 12.735, "c": 10.589, "beta": 111.25}, "sites": [["Rb", "4e", 0, 0.1865, 0.25], ["Sm", "4e", 0, 0.8783, 0.25], ["P", "8f", 0.0391, 0.3336, 0.9917], ["P", "8f", 0.2175, 0.477, 0.441], ["O", "8f", 0.0616, 0.2518, 0.6081], ["O", "8f", 0.0676, 0.4312, 0.9074], ["O", "8f", 0.0996, 0.3754, 0.4389], ["O", "8f", 0.1472, 0.0074, 0.4193], ["O", "8f", 0.2073, 0.3044, 0.106], ["O", "8f", 0.2232, 0.0335, 0.6763]]}}, "notes_on_the_results": {"notes": ["DFT reaches this structure both by itself and after a learned potential has taken the relaxation's first steps. No distortion of lower symmetry was looked for, except any that an order of spins or orbitals brings, so the crystal may be unstable against one.", "Through its 8 O, Sm shares corners with 8 P. Through its 4 O, each P shares corners with 2 Sm and 2 P (P–O–P 134 to 139°). That count leaves out Rb.", "The relaxed crystal is itself among the listed phases, one from the Materials Project, and the Materials Project or the COD lists a sample in its space group.", "No moments survive from a start with parallel spins.", "The band gap is direct, at Γ."]}, "run_times": {"relaxation_and_ground_state": ["The learned potential PET-OMat, first guess at the structure, which DFT may not use (36 atoms): 15 s on 4 vCPUs (AMD EPYC).", "Our DFT code, r²SCAN single point, 3 runs (36 atoms): from 13 s (3×3×3 k-mesh, spin-polarised) to 16 s (100 k-points) on 16 vCPUs (AMD EPYC), summing to 44 s.", "Our DFT code, r²SCAN relaxation, 2 runs (36 atoms): 9 s (12 k-points, 4 steps) and 21 s (3×3×3 k-mesh, 8 steps) on 16 vCPUs (AMD EPYC).", "Our DFT code, r²SCAN single point with band energies, 2 runs (36 atoms, 3×3×3 k-mesh): 13 s (bands at 22 k-points) and 22 s (bands at 76 k-points) on 16 vCPUs (AMD EPYC).", "Together these used 30 vCPU-minutes."]}}